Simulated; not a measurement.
{"material": "amorphous As₁₂S₄₈Se₄₀", "family": "infrared chalcogenide glasses", "design": {"base": "S", "second": "As", "second_percent": 12, "third": "Se", "third_percent": 40, "fourth": null, "fourth_percent": 0}, "nominal_atomic_percent": {"As": 12.0, "S": 48.0, "Se": 40.0}, "method": "One cell of this glass, which learned potentials quenched from the melt and DFT then relaxed. One cell's values scatter about the glass's. The melts were cooled under a load, which was chosen to bring six trial glasses near their measured densities. So fast a quench leaves more disorder than a real glass has, and the composition may really crystallise or unmix. VASP then calculated the cells in r²SCAN+rVV10 at one k-point, without spin. A cell counts as relaxed if no force is over 0.15 eV/Å. A learned potential proposes how the ions follow a strain or a field, and directions in which it slides are pinned. That can leave one cell's modulus a fifth too high. The moduli are Voigt's averages, an upper bound. Neighbours are counted within 0.4 Å of the sum of their covalent radii but not across four-membered rings, and their means are over the atoms. The mean bond length averages each kind of bond's median. The formation energy is from the elements' crystals and molecules, whose runs had their own cutoff and k-meshes, with no correction. The electrons' responses are plain r²SCAN's. The spectrum is of independent electrons on a finer mesh, with the empty bands raised by HSE06's shift. Tauc's line is fitted where α is 100,000 to 400,000 per cm. The index is at 1550 nm, from that spectrum alone. The index leaves out the defects' absorption, below the Tauc gap or under 0.25 eV in r²SCAN. A nearly gapless cell's index can be a fifth from the others'.", "check_against_measurements": {"summary": "Against measurements on chalcogenide films and glasses, this method's mean error, and its root-mean-square error in a change, were: density 3% low and 4% (32 cases, and 1 with no value); Young's modulus 14% low and 20% (32 cases); index 7% high and 11% (18 cases); dielectric constant κ 4% high and 24% (8 cases, and 2 with no value); Tauc gap 22% low and 29% (27 cases). Over amorphous materials of all sorts, they were 1% high and 2% for 50 bond lengths, and 1% high and 13% for 53 coordination numbers. Between like materials the Tauc gap did no better than predicting no change. There were too few cases to judge dielectric constant κ. No formation energy or thermal conductivity was compared.", "properties": {"density": {"bar": "met", "least_change_taken_as_resolved": "10%"}, "Young's modulus": {"bar": "missed, with an error in a change of 20%, against a bar of 13% and 44% for predicting no change", "least_change_taken_as_resolved": "22%"}, "refractive index": {"bar": "missed, with an error in a change of 11%, against a bar of 3.5% and 22% for predicting no change", "least_change_taken_as_resolved": "13%"}, "mean bond length": {"bar": "missed, with an error in a change of 2.7% among films, against a bar of 2% and 22% for predicting no change", "least_change_taken_as_resolved": "4%"}, "mean coordination number": {"bar": "missed, with an error in a change of 13% (15% among films), against a bar of 10% and 69% for predicting no change", "least_change_taken_as_resolved": "17%"}}, "failed": {"Tauc gap, between like materials": "an error in a change of 29%, against a bar of 9% and 24% for predicting no change"}}, "atoms_in_the_cell": {"As": 12, "S": 48, "Se": 40}, "density_g_per_cm3": 3.221, "youngs_modulus_gpa": 10.813, "mean_coordination": 2.12, "mean_bond_length_angstrom": 2.244, "formation_energy_ev_per_atom": 0.063, "static_dielectric_constant": 7.375, "refractive_index": 2.418, "tauc_gap_ev": 1.612, "bulk_modulus_gpa": 9.184, "shear_modulus_gpa": 4.147, "electronic_dielectric_constant": 5.824, "hse06_gap_between_levels_at_gamma_ev": 1.978, "failures": [], "structure_from_the_learned_potential": {"cubic_cell_side_angstrom": 14.139, "positions_angstrom": {"As": [[7.068, 12.817, 8.015], [1.601, 7.673, 10.156], [12.243, 2.494, 12.126], [5.475, 8.224, 14.08], [2.913, 10.231, 4.187], [3.464, 13.01, 1.186], [7.461, 5.93, 8.691], [2.134, 6.55, 6.871], [2.547, 13.082, 12.324], [6.292, 9.825, 10.738], [2.579, 3.179, 2.377], [8.571, 4.411, 3.719]], "S": [[11.714, 11.647, 2.787], [6.746, 1.084, 1.457], [11.085, 1.6, 9.124], [7.876, 4.431, 0.478], [1.828, 1.545, 0.921], [8.55, 9.72, 10.748], [8.133, 5.957, 5.308], [4.902, 5.406, 5.416], [13.103, 12.377, 4.032], [9.116, 11.037, 0.854], [13.142, 0.587, 12.985], [4.052, 7.518, 7.659], [12.707, 8.261, 0.439], [11.325, 4.767, 7.086], [6.879, 9.615, 5.68], [0.328, 11.64, 9.364], [3.186, 2.929, 9.01], [1.262, 9.92, 2.653], [5.717, 2.673, 2.255], [0.451, 0.406, 1.896], [7.62, 0.853, 7.534], [10.673, 13.773, 9.558], [3.692, 12.6, 9.459], [9.379, 7.119, 8.575], [12.375, 0.123, 4.556], [3.466, 7.254, 2.988], [10.855, 4.574, 3.608], [4.76, 5.713, 3.37], [4.309, 10.859, 1.724], [9.055, 9.083, 0.894], [3.102, 8.865, 8.863], [3.179, 4.618, 6.167], [8.395, 5.808, 1.925], [6.436, 9.2, 3.763], [12.397, 8.762, 8.084], [7.326, 2.805, 10.259], [5.487, 12.645, 6.434], [11.699, 6.5, 0.142], [12.925, 6.018, 6.844], [2.93, 2.11, 10.884], [12.193, 7.811, 6.173], [1.882, 11.902, 0.005], [12.898, 1.992, 10.01], [3.207, 11.341, 10.998], [5.747, 7.634, 10.697], [1.524, 5.782, 8.957], [2.127, 1.115, 6.394], [13.398, 11.661, 11.094]], "Se": [[1.247, 9.725, 5.975], [3.074, 8.075, 13.509], [0.635, 3.229, 3.726], [1.647, 6.396, 1.975], [8.64, 9.184, 8.614], [6.339, 11.135, 2.63], [4.675, 13.654, 13.333], [4.012, 1.45, 7.614], [8.532, 4.655, 10.439], [0.367, 5.664, 3.762], [10.338, 8.425, 2.814], [13.127, 12.28, 7.716], [9.544, 13.783, 13.091], [6.098, 10.29, 13.064], [10.262, 10.347, 4.018], [12.647, 0.931, 0.979], [14.04, 8.961, 4.188], [11.427, 3.376, 5.343], [8.886, 1.36, 1.958], [11.373, 10.661, 8.007], [2.802, 6.449, 11.855], [13.136, 4.828, 0.457], [5.717, 13.387, 9.988], [10.755, 11.876, 13.618], [10.722, 13.773, 5.921], [8.004, 4.381, 6.896], [5.116, 10.499, 6.766], [4.203, 1.944, 3.744], [6.501, 6.73, 12.548], [8.88, 13.573, 10.827], [13.9, 8.538, 12.75], [3.011, 12.665, 4.277], [8.765, 13.363, 4.673], [7.428, 1.052, 5.358], [13.902, 4.23, 12.463], [1.7, 13.145, 6.218], [4.267, 3.337, 12.157], [9.466, 2.963, 0.228], [12.449, 9.652, 11.268], [6.379, 2.308, 12.167]]}}, "structure_relaxed_by_dft": {"cubic_cell_side_angstrom": 14.236, "positions_angstrom": {"As": [[6.618, 12.898, 7.973], [2.0, 7.706, 10.25], [12.128, 2.592, 12.382], [5.773, 8.864, 13.979], [2.635, 10.53, 3.743], [3.376, 13.463, 1.032], [7.764, 5.638, 8.796], [2.491, 6.592, 7.107], [2.076, 13.189, 12.287], [6.416, 9.779, 10.33], [2.416, 3.408, 2.241], [9.388, 3.984, 3.993]], "S": [[11.492, 12.222, 2.559], [6.341, 1.132, 1.416], [10.971, 1.296, 9.433], [8.211, 4.309, 0.842], [1.455, 1.683, 1.01], [8.686, 9.902, 10.159], [8.362, 5.31, 5.511], [5.249, 4.995, 5.843], [12.786, 12.698, 4.068], [9.044, 10.201, 0.132], [12.536, 0.657, 13.55], [4.475, 7.464, 7.73], [13.705, 7.997, 0.34], [11.885, 4.74, 7.615], [6.89, 9.932, 5.147], [0.115, 11.595, 9.575], [3.283, 2.869, 8.594], [0.656, 10.368, 2.56], [5.678, 2.817, 2.443], [0.154, 0.618, 2.149], [6.82, 0.906, 7.568], [10.359, 13.589, 9.831], [3.317, 12.657, 9.573], [9.55, 7.005, 8.509], [12.022, 0.194, 4.87], [4.022, 7.441, 3.989], [11.587, 4.554, 4.146], [5.423, 6.006, 3.955], [4.392, 11.373, 1.282], [10.093, 8.608, 0.46], [3.469, 8.86, 8.855], [3.258, 4.711, 6.009], [9.211, 5.443, 2.243], [6.552, 9.701, 3.168], [12.417, 8.882, 8.344], [8.071, 2.69, 10.789], [5.01, 12.583, 6.422], [12.496, 6.355, 0.421], [13.432, 6.085, 7.419], [3.115, 2.299, 10.598], [12.662, 7.748, 6.535], [1.654, 12.314, 0.117], [12.725, 1.569, 10.437], [2.94, 11.393, 11.128], [6.018, 7.595, 10.763], [2.101, 5.717, 9.257], [1.411, 0.921, 6.378], [13.38, 11.747, 11.373]], "Se": [[1.395, 9.82, 5.773], [3.347, 8.518, 13.701], [0.722, 3.651, 3.845], [2.315, 6.925, 2.603], [8.669, 8.983, 8.162], [6.414, 11.695, 2.193], [4.121, 14.211, 13.068], [3.517, 1.159, 7.272], [8.91, 4.725, 10.724], [0.511, 6.184, 3.826], [10.945, 8.691, 2.75], [13.114, 12.439, 7.984], [8.856, 13.608, 13.209], [6.164, 10.715, 12.505], [10.068, 10.7, 3.365], [12.375, 1.253, 1.441], [13.94, 9.16, 4.203], [12.19, 3.375, 5.904], [8.448, 0.947, 1.978], [11.407, 10.674, 7.761], [3.016, 6.718, 12.268], [13.787, 4.562, 0.48], [5.35, 13.494, 10.013], [10.401, 11.95, 13.546], [10.494, 13.826, 6.347], [8.46, 3.878, 7.232], [5.022, 10.391, 6.309], [3.961, 2.211, 3.689], [6.859, 7.152, 12.738], [8.427, 13.504, 10.857], [14.049, 8.356, 12.415], [2.753, 12.917, 4.064], [8.549, 13.342, 5.111], [7.232, 1.023, 5.379], [14.137, 3.921, 12.472], [1.264, 13.02, 6.008], [4.549, 3.673, 11.544], [9.356, 2.511, 0.363], [12.348, 9.794, 11.659], [6.496, 2.597, 12.334]]}}, "run_times": ["melt and quench on a learned NEP in LAMMPS, and an anneal on PET-MAD-S 1.6, 6 runs (100 atoms): 1,093 to 1,152 s each on 4 vCPUs (AMD EPYC).", "r²SCAN+rVV10 relaxation in VASP, 6 runs (100 atoms): 1,125 to 2,802 s each on 16 vCPUs (AMD EPYC).", "r²SCAN response to a field in VASP, 3 runs (100 atoms): 1,709 to 2,808 s each on 16 vCPUs (AMD EPYC, Intel Xeon).", "r²SCAN+rVV10 force constants in VASP, 3 runs (100 atoms): 489 to 951 s each on 16 vCPUs (AMD EPYC).", "r²SCAN+rVV10 elastic constants in VASP, 5 runs (100 atoms): 700 to 2,187 s each on 16 vCPUs (AMD EPYC).", "HSE06 levels in VASP, 4 runs (100 atoms): 150 to 270 s each on 16 vCPUs (AMD EPYC).", "r²SCAN optical spectrum in VASP, 4 runs (100 atoms): 435 to 982 s each on 16 vCPUs (AMD EPYC).", "r²SCAN response to a field in VASP, with no result: 154 s on 16 vCPUs (AMD EPYC).", "r²SCAN+rVV10 elastic constants in VASP, with no result: 442 s on 16 vCPUs (AMD EPYC)."]}